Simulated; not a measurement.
{"formula": "C14H14O3", "space_group": "P2_1", "property": "spin–orbit splittings at the band edges", "method": {"name": "r²SCAN with spin–orbit coupling", "program": "dft", "known_error": "In our tests on 11 semiconductors with no atom heavier than tellurium, r²SCAN's split-off energies were typically 5% under the measured ones (in Carrier and Wei, arXiv:cond-mat/0403409), while its gaps are usually too narrow, and its spin splittings have had only one test against measurement (Sakano et al., arXiv:1205.3005)."}, "notes": ["The bands, and so the gap, were made self-consistent with spin–orbit coupling, with no atom moved.", "Coordinates of k are in the reciprocal axes of the conventional cell.", "The remaining notes are on the crystal's structure and ground state.", "In a crystal of molecules, the gap in r²SCAN+rVV10 was typically 35 to 45% narrower than by G₀W₀ in our tests."], "values": {"r²SCAN_gap_without_the_coupling_eV": 3.11, "r²SCAN_gap_with_the_coupling_eV": 3.11, "valence_top_at": "near k = (0, 0.42, 0.5)", "conduction_bottom_at": "zone-boundary point k = (0.5, 0, −0.5)", "valence_spin_splitting_meV": 0, "conduction_spin_splitting_meV": 0, "conduction_spin_splitting_coefficient_α_eV_Å": "under 0.05"}, "structure": {"cell": {"a": 7.599, "b": 5.612, "c": 13.204, "beta": 93.52}, "sites": [["C", "2a", 0.0244, 0, 0.4039], ["C", "2a", 0.1242, 0.7888, 0.3627], ["C", "2a", 0.1468, 0.5613, 0], ["C", "2a", 0.1487, 0.6726, 0.1805], ["C", "2a", 0.175, 0.6212, 0.902], ["C", "2a", 0.1865, 0.8339, 0.2573], ["C", "2a", 0.1959, 0.7178, 0.0807], ["C", "2a", 0.2599, 0.8377, 0.8797], ["C", "2a", 0.2821, 0.0426, 0.2363], ["C", "2a", 0.2849, 0.9336, 0.0584], ["C", "2a", 0.2861, 0.729, 0.4304], ["C", "2a", 0.3182, 0.9898, 0.9566], ["C", "2a", 0.3301, 0.0902, 0.1398], ["C", "2a", 0.3601, 0.0894, 0.7502], ["H", "2a", 0.0226, 0.4565, 0.522], ["H", "2a", 0.0407, 0.63, 0.3582], ["H", "2a", 0.089, 0.5447, 0.6474], ["H", "2a", 0.0774, 0.5097, 0.1954], ["H", "2a", 0.0815, 0.3956, 0.0167], ["H", "2a", 0.1099, 0.1555, 0.412], ["H", "2a", 0.1292, 0.5075, 0.8396], ["H", "2a", 0.292, 0.2459, 0.7777], ["H", "2a", 0.3157, 0.1685, 0.2968], ["H", "2a", 0.3534, 0.0888, 0.6676], ["H", "2a", 0.3852, 0.1553, 0.9415], ["H", "2a", 0.3994, 0.2534, 0.1239], ["H", "2a", 0.4381, 0.461, 0.4681], ["H", "2a", 0.4979, 0.094, 0.7795], ["O", "2a", 0.2758, 0.8753, 0.7791], ["O", "2a", 0.3264, 0.5004, 0.4282], ["O", "2a", 0.3718, 0.8801, 0.4785]], "relaxed_in": "r²SCAN+rVV10", "starting_structure": "a measured one from the Crystallography Open Database"}, "ground_state": {"method": "r²SCAN+rVV10", "program": "dft", "energy_above_hull_meV_per_atom": 158, "magnetic_order": "none"}, "notes_on_the_results": {"notes": ["Without the coupling, neither edge is a threefold level that lies clear of the other bands, so no split-off energy is given.", "Spins at the valence edge: the band's two branches lie within 1 meV of each other. The edge lies 0.093 Å⁻¹ from the zone-boundary point k = (0, 0.5, 0.5), where time reversal makes them meet, and 8.6 meV higher than the band there. That is more than the splitting, so the edge has been moved by something else, and no linear coefficient describes it.", "Spins at the conduction edge: the band's two branches lie within 1 meV of each other. Near the zone-boundary point k = (0.5, 0, −0.5) they have no splitting that is linear in k, or one with a coefficient under 0.05 eV Å."]}, "run_times": {"this_property": ["r²SCAN single point, 2 runs (62 atoms): 7 s (18 k-points) and 14 s (80 k-points) on 16 vCPUs (AMD EPYC).", "r²SCAN single point with band energies, 2 runs (62 atoms, 18 k-points): 13 s (bands at 42 k-points) and 15 s (bands at 50 k-points) on 16 vCPUs (AMD EPYC).", "r²SCAN+SOC single point with band energies (62 atoms, 18 k-points, with a search for the band edges over many further k-points): 73 s on 16 vCPUs (AMD EPYC).", "Together these used 33 vCPU-minutes."]}}